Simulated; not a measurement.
{"title": "A matched pair for the selective deposition of Mo: MoO₂Cl₂, with SiMe₃(NMe₂) as the inhibitor, on H-terminated Si and on HfO₂", "precursor": "MoO₂Cl₂ [dichlorodioxomolybdenum]", "inhibitor": "SiMe₃(NMe₂) [(dimethylamino)trimethylsilane]", "co-reactant": "H₂ [hydrogen]", "series": ["Selective deposition: MoO₂Cl₂ [dichlorodioxomolybdenum], after SiMe₃(NMe₂) [(dimethylamino)trimethylsilane], on two surfaces. The first is each member in turn, and the second is amorphous HfO₂ with 6.7 OH per nm²", "Selective deposition: MoO₂Cl₂ [dichlorodioxomolybdenum], after each inhibitor, on two surfaces. The first is Si(100)-(2×1), with one H on each dimer atom, and the second is amorphous HfO₂ with 6.7 OH per nm²"], "method": "Plane-wave PAW DFT, on periodic slabs. Learned potentials quenched any glass and proposed the poses and paths, and r²SCAN+rVV10 refined the lowest, so it gives the structures, bond lengths and charges. The other functionals' energies are single points on those structures, with hybrids only where the slab has a gap. A lower pose or path may exist, and only a few sorts of first reaction were searched. On a layer those were up to three sorts at what is left of the surface, and one attack on the inhibitor.", "known_errors": "Such calculations failed our test of whether they predict a measured selectivity. A kinetic rule, which we fixed beforehand, turned their energies into a call of growth on one surface, on the other, or with no selectivity. It was right for 22 of 50 published cases (44%), where always saying “no selectivity” is right for 25. Of the 25 selective cases it got 6 and had 3 backwards, and it called 9 of the other 25 selective. Where all the functionals agreed it was right for 19 of 38. On 24 further cases it got 11, as does that same guess. This tests the slabs, the energies and that rule together, and says nothing of any one energy's accuracy. The simpler comparisons of rates that are given here weren't tested themselves, and neither they nor the methods' agreement should be read as a forecast of whether or where a film grows. Each surface is one small, ideal patch, which is taken to stay as it is. A rate is that of the most reactive site that was found, however scarce, so a face with few such sites can seem as reactive as one with many. Steps, grain boundaries, dirt, later reactions, the precursor's decomposition in the gas and the growth of nuclei are left out, so a ratio of first steps' rates isn't a film's selectivity. This method's transition states missed our check against measurements: r²SCAN+rVV10 put 18 of 19, mostly of small molecules on silicon and metals, lower against the gas than experiments do, and was off by 0.38 eV on average (76% of their mean size, or 3.7 decades in a rate at 250 °C), and rev-vdW-DF2 by 0.30 eV (59%). A second check judged r²SCAN+rVV10's mean errors by pass marks that we fixed beforehand. Its measurements are mostly of small molecules, and its desorptions mostly of weakly bound ones, near 200 K. The 55 free-energy barriers to desorption from metals were 22% off, mostly too high, which passes, but is no better than guessing one value for all (rev-vdW-DF2 was 30% off, mostly too low, and misses). Without Au and Ag r²SCAN+rVV10's error is 32%, which would miss. The 31 on bare oxides and graphite were 18% off, which passes (rev-vdW-DF2 was 29% off, and misses). The 20 prefactors of desorption were 1.5 decades off, mostly too high, which only just passes, but is no better than guessing one value for all. The 16 free-energy barriers to a first reaction on metals were 26% off, mostly too low, which misses (rev-vdW-DF2 was 26% off, mostly too low, and misses). The 14 free-energy barriers to a layer's decomposition on metals were 51% off, mostly too high, which misses, and is no better than guessing one value for all (rev-vdW-DF2 was 50% off, and misses). The worst was four times too high, in a perfect layer that left its fragments no free site, and 3 more layers gave no value. The 10 chances that a precursor reacts at a collision were 4.2 decades off, too high in 8, which misses, and is no better than guessing one value for all (rev-vdW-DF2 was 4.0 decades off, too high in 8, and misses). About half of those references are our estimates from the dose that saturates a face, whereas the calculation is for its best site. The 12 chances that H₂ or CH₄ reacts at a collision with a metal were 1.6 decades off, too high in 12, which passes (rev-vdW-DF2 was 1.0 decades off, too high in 10, and passes). The 43 full layers' densities were 27% off, which misses. On metals the outcome was right for 42 of 43 molecules that react on heating, and 18 of 27 that leave whole, which misses. Another 5 of its slowest cases hadn't ended. No rate was checked for a precursor of Mo, Ru or Hf, on a native oxide, or for any precursor on a layer. Our H-terminated Si(100) is taken to keep all its H, but a dimer's loss of H₂ costs only 2.2 eV on average in r²SCAN+rVV10. So a hot face has some bare dimers, whose reactions are left out, and can outweigh those that are given.", "definitions": "Energies are electronic ones, in eV, with no zero-point term. A binding energy, a top and a reaction energy count from the surface and the molecule apart, and are negative where they lie lower. A reaction's top is its highest saddle, or what stands in for one, and its products may lie higher still. Its barrier is that top above the whole molecule's bound state, as it's given. No barrier was searched between that state and the gas or a path's start, so the desorption barrier is taken as the binding's size. A reaction's values are those of the site where its path was followed, and its product may lie lower at another. A table of the fastest reaction's rates takes each method's own fastest at each temperature. But on a layer each reaction's way in from the gas was followed too, and gives the top where it's the harder step. A layer's loss counts from the intact layer, with any co-reactant apart. It's that of one of the better-held molecules, so a weaker one may go sooner, and the last ones later. A method that has no value for it is given r²SCAN+rVV10's in the fates. Those and the uptakes are a freshly dosed layer's, before any co-reactant. A star marks what is bound to the surface, and ·H a molecule or ligand that has taken up a hydrogen.", "rates": {"about": "Rates are by transition-state theory, from each named method's energies on r²SCAN+rVV10's structures, with a value for each temperature. The spread is the range of the methods' logarithms. rev-vdW-DF2 and optB88-vdW are close kin, so their agreement shows little. Gases are ideal, with their translation, rigid rotation, symmetry number and spin. Calculated vibrations are r²SCAN+rVV10's harmonic ones, of the whole molecule and of the surface's light atoms that it engages. A small imaginary one counts as real, and any under 50 cm⁻¹ is raised to that. Vibrations from the clean face are r²SCAN+rVV10's harmonic ones for the same sort of state without the inhibitor, so they leave out any entropy that crowding takes. Estimated vibrations come from a rule of ours, which turns a gas's rigid motions into soft vibrations and is fitted to calculated ones, so their prefactors are only typical ones. On 919 calculated states, most of them outside that fit, it misses the free energy's thermal part by 12% on average (about 13-fold in a rate at 280 °C), and by far more with bulky ligands, so it's shifted to match a like calculated state where there is one. Every site is taken to cover 0.2 nm², to match the calculated one, to ignore its neighbours and to trap each molecule that strikes it while it's empty. Desorption follows from that by detailed balance. “At once” marks a constant over kT/h, about 10¹³ s⁻¹, where this theory fails and no spread is given. A reaction's rate is how fast an unreacted site is converted for good, if that were its only reaction. A product can fall back until its by-product leaves, or until a further step uses it up, which is assumed to take a second. Only the time that a site spends unreacted is counted, unless a reaction's note says otherwise, so a rate can exceed that step's. A layer's group that leaves as a molecule counts as lost only once it's in the gas. The rate includes the wait for a molecule, so it can't exceed the collisions, and methods that all reach that limit may still differ on the barrier. Tunnelling, other conformers and a weakly bound molecule's free gliding are left out, so the spread isn't the whole error. These are single steps on an ideal face, and not rates of growth.", "celsius": [250, 400, 550], "pressures_Pa": {"precursor": 10, "inhibitor": 100, "co-reactant": 100}}, "surfaces": {"H-terminated Si": {"is": "Si(100)-(2×1), with one H on each dimer atom", "note": "This is the flat monohydride, whereas a wafer that was last cleaned in HF is rougher and richer in H.", "slab's_band_edges_from_the_vacuum_eV": {"r²SCAN+rVV10": {"highest_filled": -5.24, "lowest_empty": -3.56}, "HSE06-D3(BJ)": {"highest_filled": -5.49, "lowest_empty": -3.37}}}, "HfO₂": {"is": "amorphous HfO₂ with 6.7 OH per nm²", "note": "This is one patch of 1.2 nm² of one glass, whose sites differ from each other and from other patches'.", "slab's_band_edges_from_the_vacuum_eV": {"r²SCAN+rVV10": {"highest_filled": -5.69, "lowest_empty": -1.4}, "HSE06-D3(BJ)": {"highest_filled": -6.39, "lowest_empty": -1.07}}}}, "precursor_on_the_clean_surfaces": {"H-terminated Si": {"cell": "1.18 nm², 80 atoms before the gas, 2×2 k-points and 540 eV", "doubts": ["Some of these results are doubtful; see the notes after them."], "whole_molecule": {"held_by": "no bond or hydrogen bond, going by distances", "shortest_distances_Å": {"its Mo to the face's H": 2.64}, "binding_energy_eV": {"r²SCAN+rVV10": -0.44, "rev-vdW-DF2": -0.38, "optB88-vdW": -0.53, "HSE06-D3(BJ)": -0.64, "spread": "0.26 eV (59%)"}, "vibrations": "calculated", "desorption": {"log10_rate_constant_per_second": {"r²SCAN+rVV10": ["at once", "at once", "at once"], "rev-vdW-DF2": ["at once", "at once", "at once"], "optB88-vdW": [12.5, "at once", "at once"], "HSE06-D3(BJ)": [11.4, 12.5, 13.2]}}}, "fastest_reaction_by_r²SCAN+rVV10_at_400_C": {"equation": "Si–H* + MoO₂Cl₂ → Si–MoO₂Cl* + HCl, with one of its O inserted into a bond of the face", "doubts": ["Some of these results are doubtful; see the notes after them."], "sort": "exchange of its Cl with the face's Si–H", "lengths_at_its_top_Å": {"Si–H, parting": 1.5, "H–Cl, forming": 3.21, "Mo–Si, forming": 3.9}, "barrier_eV": {"r²SCAN+rVV10": 1.09, "rev-vdW-DF2": 1.1, "optB88-vdW": 1.1, "HSE06-D3(BJ)": 1.07, "spread": "0.03 eV (3%)"}, "reaction_energy_with_the_by_product_in_the_gas_eV": {"r²SCAN+rVV10": 0.76, "rev-vdW-DF2": 0.9, "optB88-vdW": 0.81, "HSE06-D3(BJ)": 0.13, "spread": "0.77 eV (101%)"}, "desorption_barrier_of_the_by_product_eV": {"r²SCAN+rVV10": 0.55, "rev-vdW-DF2": 0.45, "optB88-vdW": 0.49, "HSE06-D3(BJ)": 0.54, "spread": "0.10 eV (18%)"}, "vibrations": "calculated and estimated", "log10_prefactor_per_second_at_400_C": 12.9, "notes_on_the_results": {"doubts": ["The total spin changes on its way, and that crossing wasn't calculated.", "Its saddle is very loose, or another motion's."]}}, "log10_rate_of_the_fastest_reaction_per_site_per_second": {"r²SCAN+rVV10": [-6.5, -5.0, -4.0], "rev-vdW-DF2": [-6.4, -5.0, -4.1], "optB88-vdW": [-5.5, -4.4, -3.6], "HSE06-D3(BJ)": [-4.0, -3.2, -2.6], "spread": [2.5, 1.8, 1.5]}, "other_reactions": [{"equation": "Si–H* + MoO₂Cl₂ → Si–(MoO₂Cl₂·H)*", "r²SCAN+rVV10": {"reaction_energy_eV": -0.62}, "notes_on_the_results": {"doubts": ["At 400 °C its product mostly falls back."]}}, {"equation": "Si–H* + MoO₂Cl₂ → Si–Cl* + MoHO₂Cl", "r²SCAN+rVV10": {"reaction_energy_with_the_by_product_in_the_gas_eV": 0.55}}, {"equation": "MoO₂Cl₂ → MoOCl₂* + O*", "doubts": ["Some of these results are doubtful; see the notes after them."], "r²SCAN+rVV10": {"reaction_energy_eV": -1.03}, "notes_on_the_results": {"doubts": ["The total spin changes on its way, and that crossing wasn't calculated.", "Its reaction energy is that of a lower form of the product, to which no way was calculated."]}}, {"equation": "MoO₂Cl₂ → MoO₂Cl* + Cl*, opening one of the face's Si–Si bonds", "doubts": ["Some of these results are doubtful; see the notes after them."], "r²SCAN+rVV10": {"reaction_energy_eV": 0.0}, "notes_on_the_results": {"doubts": ["At 400 °C its product mostly falls back.", "Another proposed path, which might be lower, came to nothing in DFT.", "The total spin changes on its way, and that crossing wasn't calculated."]}}], "notes_on_the_results": {"doubts": ["The search for poses also met a reacted state (MoO₂Cl₂ → MoOCl₂(H)* + O*, with what it took from the face in brackets) at about -1.4 eV in r²SCAN+rVV10, below the bound molecule and every product on the surface that is given. No path to it is given, so the molecule may be held more firmly than these values and rates suggest."]}}, "HfO₂": {"cell": "1.19 nm², 105 atoms before the gas, 1×1 k-points and 540 eV", "doubts": ["Some of these results are doubtful; see the notes after them."], "whole_molecule": {"held_by": "2 bonds between its Mo and the face's O, 1 bond between its O and the face's Hf, 1 hydrogen bond between its Cl and the face's H and 1 hydrogen bond between its O and the face's H", "shortest_distances_Å": {"its Mo to the face's O": 2.07, "its O to the face's Hf": 2.21, "its Cl to the face's H": 2.14}, "its_most_stretched_bond": "Mo–Cl, by 9%", "bader_charge_of_the_bound_molecule_e": -0.22, "binding_energy_eV": {"r²SCAN+rVV10": -1.92, "rev-vdW-DF2": -1.5, "optB88-vdW": -1.7, "HSE06-D3(BJ)": -1.88, "ωB97M-V": -1.86, "spread": "0.42 eV (22%)"}, "vibrations": "calculated", "desorption": {"log10_prefactor_per_second_at_400_C": 18.1, "log10_rate_constant_per_second": {"r²SCAN+rVV10": [0.8, 4.7, 7.1], "rev-vdW-DF2": [4.8, 7.8, 9.7], "optB88-vdW": [3.0, 6.4, 8.5], "HSE06-D3(BJ)": [1.3, 5.0, 7.4], "ωB97M-V": [1.4, 5.1, 7.5], "spread": [4.0, 3.1, 2.6]}}}, "fastest_reaction_by_r²SCAN+rVV10_at_400_C": {"equation": "O–H* + MoO₂Cl₂ → O–MoO₂Cl* + HCl", "doubts": ["Some of these results are doubtful; see the notes after them."], "sort": "exchange of its Cl with the face's O–H", "lengths_at_its_top_Å": {"O–H, parting": 1.37, "H–Cl, forming": 1.44, "Mo–O, forming": 1.89}, "barrier_eV": {"r²SCAN+rVV10": 0.59, "rev-vdW-DF2": 0.48, "optB88-vdW": 0.54, "HSE06-D3(BJ)": 0.46, "ωB97M-V": 0.71, "spread": "0.25 eV (42%)"}, "reaction_energy_with_the_by_product_in_the_gas_eV": {"r²SCAN+rVV10": -1.02, "rev-vdW-DF2": -0.77, "optB88-vdW": -0.89, "HSE06-D3(BJ)": -1.1, "ωB97M-V": -1.01, "spread": "0.33 eV (32%)"}, "the_same_with_the_product_settled_to_a_lower_form_which_the_rates_do_not_use_eV": {"r²SCAN+rVV10": -1.22, "rev-vdW-DF2": -0.93, "optB88-vdW": -1.05, "HSE06-D3(BJ)": -1.31, "ωB97M-V": -1.21, "spread": "0.38 eV (31%)"}, "desorption_barrier_of_the_by_product_eV": {"r²SCAN+rVV10": 0.36, "rev-vdW-DF2": 0.33, "optB88-vdW": 0.36, "HSE06-D3(BJ)": 0.38, "ωB97M-V": 0.28, "spread": "0.10 eV (28%)"}, "vibrations": "calculated", "log10_prefactor_per_second_at_400_C": 12.4, "notes_on_the_results": {"doubts": ["An approximate top stands in for its transition state, so its rate is rough.", "Its top is a saddle that a separate search of ours found, and wasn't converged again here."]}}, "log10_rate_of_the_fastest_reaction_per_site_per_second": {"r²SCAN+rVV10": [4.2, 4.2, 4.1], "rev-vdW-DF2": [4.2, 4.2, 4.0], "optB88-vdW": [4.2, 4.2, 4.1], "HSE06-D3(BJ)": [4.2, 4.2, 4.1], "ωB97M-V": [4.2, 4.2, 4.1], "spread": [0.0, 0.0, 0.1]}, "other_reactions": [{"equation": "MoO₂Cl₂ → MoO₂Cl* + Cl*", "doubts": ["Some of these results are doubtful; see the notes after them."], "r²SCAN+rVV10": {"reaction_energy_eV": -1.87}, "notes_on_the_results": {"doubts": ["At 400 °C its product mostly falls back.", "One of its bonds parts where no saddle was located, so its saddle is that of another stage.", "Its saddle is very loose, or another motion's."]}}, {"equation": "O–H* + MoO₂Cl₂ → O–MoOCl₂(OH)*", "doubts": ["Some of these results are doubtful; see the notes after them."], "r²SCAN+rVV10": {"reaction_energy_eV": -1.96}, "notes_on_the_results": {"doubts": ["At 400 °C its product mostly falls back.", "Its reaction energy is that of a lower form of the product, to which no way was calculated."]}}], "notes_on_the_results": {"doubts": ["D3's coefficients for Mo switch near these structures, by a step of about 0.09 eV for each such atom, so HSE06-D3(BJ)'s values are less sure."]}}}, "inhibitor_on_the_clean_surfaces": {"H-terminated Si": {"cell": "1.18 nm², 80 atoms before the gas, 2×2 k-points and 510 eV", "whole_molecule": {"held_by": "no bond or hydrogen bond, going by distances", "shortest_distances_Å": {"its N to the face's H": 2.29}, "binding_energy_eV": {"r²SCAN+rVV10": -0.45, "rev-vdW-DF2": -0.45, "optB88-vdW": -0.61, "HSE06-D3(BJ)": -0.55, "ωB97M-V": -0.53, "spread": "0.16 eV (36%)"}, "vibrations": "calculated", "desorption": {"log10_rate_constant_per_second": {"r²SCAN+rVV10": ["at once", "at once", "at once"], "rev-vdW-DF2": ["at once", "at once", "at once"], "optB88-vdW": [12.0, 13.1, "at once"], "HSE06-D3(BJ)": [12.6, "at once", "at once"], "ωB97M-V": [12.8, "at once", "at once"]}}}, "fastest_reaction_by_r²SCAN+rVV10_at_400_C": {"equation": "Si–H* + SiMe₃(NMe₂) → Si–SiMe₃* + HNMe₂", "sort": "exchange of its NMe₂ with the face's Si–H", "lengths_at_its_top_Å": {"Si–H, parting": 2.41, "H–N, forming": 1.02, "Si–Si, forming": 2.81}, "barrier_eV": {"r²SCAN+rVV10": 1.22, "rev-vdW-DF2": 1.15, "optB88-vdW": 1.23, "HSE06-D3(BJ)": 1.08, "ωB97M-V": 1.31, "spread": "0.23 eV (19%)"}, "top_eV": {"r²SCAN+rVV10": 0.77, "rev-vdW-DF2": 0.7, "optB88-vdW": 0.62, "HSE06-D3(BJ)": 0.53, "ωB97M-V": 0.78, "spread": "0.25 eV (32%)"}, "reaction_energy_with_the_by_product_in_the_gas_eV": {"r²SCAN+rVV10": 0.11, "rev-vdW-DF2": 0.04, "optB88-vdW": 0.01, "HSE06-D3(BJ)": -0.16, "ωB97M-V": 0.1, "spread": "0.27 eV (245%)"}, "desorption_barrier_of_the_by_product_eV": {"r²SCAN+rVV10": 0.29, "rev-vdW-DF2": 0.29, "optB88-vdW": 0.38, "HSE06-D3(BJ)": 0.33, "ωB97M-V": 0.33, "spread": "0.09 eV (31%)"}, "vibrations": "calculated", "log10_prefactor_per_second_at_400_C": 11.0}, "log10_rate_of_the_fastest_reaction_per_site_per_second": {"r²SCAN+rVV10": [-10.4, -8.2, -6.8], "rev-vdW-DF2": [-9.6, -7.6, -6.4], "optB88-vdW": [-8.9, -7.1, -5.9], "HSE06-D3(BJ)": [-8.0, -6.4, -5.3], "ωB97M-V": [-10.4, -8.3, -6.9], "spread": [2.4, 1.9, 1.6]}, "other_reactions": [{"equation": "Si–H* + SiMe₃(NMe₂) → Si–NMe₂* + SiHMe₃", "r²SCAN+rVV10": {"top_eV": 0.92, "reaction_energy_with_the_by_product_in_the_gas_eV": -0.03}}, {"equation": "SiMe₃(NMe₂) → SiMe₃* + NMe₂*, opening one of the face's Si–Si bonds", "r²SCAN+rVV10": {"top_eV": 1.59, "reaction_energy_eV": 0.04}, "notes_on_the_results": {"doubts": ["At 400 °C its product mostly falls back."]}}]}, "HfO₂": {"cell": "1.19 nm², 105 atoms before the gas, 1×1 k-points and 540 eV", "whole_molecule": {"held_by": "1 bond between its N and the face's Hf", "shortest_distances_Å": {"its N to the face's Hf": 2.73}, "its_most_stretched_bond": "Si–N, by 4%", "bader_charge_of_the_bound_molecule_e": 0.02, "binding_energy_eV": {"r²SCAN+rVV10": -1.17, "rev-vdW-DF2": -0.89, "optB88-vdW": -1.18, "HSE06-D3(BJ)": -1.27, "ωB97M-V": -1.31, "spread": "0.42 eV (36%)"}, "vibrations": "calculated", "desorption": {"log10_prefactor_per_second_at_400_C": 19.1, "log10_rate_constant_per_second": {"r²SCAN+rVV10": [9.3, 11.5, 12.9], "rev-vdW-DF2": [12.1, "at once", "at once"], "optB88-vdW": [9.3, 11.5, 12.8], "HSE06-D3(BJ)": [8.4, 10.8, 12.3], "ωB97M-V": [8.0, 10.5, 12.0], "spread": [4.1, null, null]}}}, "fastest_reaction_by_r²SCAN+rVV10_at_400_C": {"equation": "O–H* + SiMe₃(NMe₂) → O–SiMe₃* + HNMe₂", "sort": "exchange of its NMe₂ with the face's O–H", "lengths_at_its_top_Å": {"O–H, parting": 1.67, "H–N, forming": 1.04, "Si–O, forming": 1.85}, "barrier_eV": {"r²SCAN+rVV10": 0.76, "rev-vdW-DF2": 0.59, "optB88-vdW": 0.73, "HSE06-D3(BJ)": 0.84, "ωB97M-V": 0.98, "spread": "0.39 eV (51%)"}, "top_eV": {"r²SCAN+rVV10": -0.41, "rev-vdW-DF2": -0.29, "optB88-vdW": -0.45, "HSE06-D3(BJ)": -0.43, "ωB97M-V": -0.33, "spread": "0.16 eV (39%)"}, "reaction_energy_with_the_by_product_in_the_gas_eV": {"r²SCAN+rVV10": -0.96, "rev-vdW-DF2": -0.85, "optB88-vdW": -0.94, "HSE06-D3(BJ)": -1.02, "ωB97M-V": -0.95, "spread": "0.17 eV (18%)"}, "desorption_barrier_of_the_by_product_eV": {"r²SCAN+rVV10": 0.95, "rev-vdW-DF2": 0.84, "optB88-vdW": 1.01, "HSE06-D3(BJ)": 0.97, "ωB97M-V": 0.93, "spread": "0.17 eV (18%)"}, "vibrations": "calculated", "log10_prefactor_per_second_at_400_C": 11.7}, "log10_rate_of_the_fastest_reaction_per_site_per_second": {"r²SCAN+rVV10": [0.4, -0.3, -0.6], "rev-vdW-DF2": [-0.8, -1.1, -1.4], "optB88-vdW": [0.7, 0.0, -0.4], "HSE06-D3(BJ)": [0.5, -0.1, -0.5], "ωB97M-V": [-0.4, -0.9, -1.1], "spread": [1.5, 1.1, 1.0]}, "other_reactions": [{"equation": "SiMe₃(NMe₂) → SiMe₃* + NMe₂*, with further changes of bonds", "doubts": ["Some of these results are doubtful; see the notes after them."], "r²SCAN+rVV10": {"top_eV": 0.26, "reaction_energy_eV": -1.41}, "notes_on_the_results": {"doubts": ["Bonds other than its own changed too, and the energies include that.", "Its reaction energy is that of a lower form of the product, to which no way was calculated."]}}]}}, "inhibitor_layers": {"H-terminated Si": {"no_layer": "No layer was built, since by r²SCAN+rVV10 the whole molecule leaves within a second even at 100 °C, and no reaction that was found would leave a lasting product within an hour at 1 kPa and up to 400 °C."}, "HfO₂": {"height_Å": 3.5, "bonds_to_the_face": {"Si–O": {"for_each_molecule": 1.0, "mean_Å": 1.66}}, "share_of_the_face_hidden_from_above": 0.76, "widest_opening_from_above_Å": 3.5, "widest_opening_with_one_missing_Å": 5.1, "face's_protons_left_in_the_cell": {"O–H": 5}, "energy_of_adding_the_first_eV": {"r²SCAN+rVV10": -1.02, "rev-vdW-DF2": -0.89, "optB88-vdW": -1.01, "HSE06-D3(BJ)": -1.08, "ωB97M-V": -1.03, "spread": "0.19 eV (19%)"}, "loss_by_heat": {"equation": "C₃H₉OSi* + H* → C₃H₁₀OSi", "top_eV": {"r²SCAN+rVV10": 0.8, "rev-vdW-DF2": 0.73, "optB88-vdW": 0.74, "HSE06-D3(BJ)": 0.8, "ωB97M-V": 0.88, "spread": "0.15 eV (19%)"}, "note": "In r²SCAN+rVV10 its top is crossed far faster than this, and the rate is set by the escape of what leaves.", "reaction_energy_with_the_by_product_adsorbed_eV": {"r²SCAN+rVV10": 0.79, "rev-vdW-DF2": 0.72, "optB88-vdW": 0.72, "HSE06-D3(BJ)": 0.78, "ωB97M-V": 0.82, "spread": "0.10 eV (13%)"}, "reaction_energy_with_the_by_product_in_the_gas_eV": {"r²SCAN+rVV10": 2.28, "rev-vdW-DF2": 2.02, "optB88-vdW": 2.25, "HSE06-D3(BJ)": 2.31, "ωB97M-V": 2.36, "spread": "0.34 eV (15%)"}, "vibrations": "calculated", "log10_rate_per_molecule_per_second": {"r²SCAN+rVV10": [-2.8, 1.8, 4.7], "rev-vdW-DF2": [-0.3, 3.8, 6.3], "optB88-vdW": [2.0, 4.9], "HSE06-D3(BJ)": [-3.1, 1.6, 4.5], "ωB97M-V": [-3.6, 1.2, 4.2]}}, "loss_by_H₂": {"equation": "C₃H₉OSi* + H₂ → C₃H₁₀OSi + H*", "top_eV": {"r²SCAN+rVV10": 1.52, "rev-vdW-DF2": 1.53, "optB88-vdW": 1.58, "HSE06-D3(BJ)": 1.52, "ωB97M-V": 1.61, "spread": "0.09 eV (6%)"}, "reaction_energy_with_the_by_product_in_the_gas_eV": {"r²SCAN+rVV10": 2.01, "rev-vdW-DF2": 1.93, "optB88-vdW": 2.15, "HSE06-D3(BJ)": 1.98, "ωB97M-V": 1.98, "spread": "0.22 eV (11%)"}, "vibrations": "calculated", "log10_rate_per_molecule_per_second": {"r²SCAN+rVV10": [-12.2, -8.9, -6.7], "rev-vdW-DF2": [-12.3, -8.9, -6.8], "optB88-vdW": [-12.9, -9.3, -7.1], "HSE06-D3(BJ)": [-12.2, -8.8, -6.7], "ωB97M-V": [-13.1, -9.6, -7.3], "spread": [0.9, 0.8, 0.6]}}}}, "precursor_on_a_full_layer": {"HfO₂": {"note": "These take the layer as given, though r²SCAN+rVV10 doesn't show it to stay at 400 or 550 °C.", "cell": "1.19 nm², with 141 atoms in the slab and its layer, 1×1 k-points and a cutoff of 540 eV", "not_searched": ["The clean face's reaction O–H* + MoO₂Cl₂ → O–MoOCl₂(OH)* wasn't searched here."], "whole_molecule": {"held_by": "bonding of its Mo to the face's O and hydrogen bonding of its O to the face's H", "shortest_distances_Å": {"its O to the face's H": 1.75, "its Mo to the face's O": 2.07}, "height_of_its_Mo_above_the_undisturbed_layer's_highest_heavy_atom_Å": -3.2, "bader_charge_of_the_bound_molecule_e": -0.25, "binding_energy_eV": {"r²SCAN+rVV10": -1.19, "rev-vdW-DF2": -0.83, "optB88-vdW": -1.09, "HSE06-D3(BJ)": -1.43, "spread": "0.60 eV (50%)"}, "vibrations": "estimated", "desorption": {"log10_prefactor_per_second_at_400_C": 17.8, "log10_rate_constant_per_second": {"r²SCAN+rVV10": [6.8, 9.2, 10.8], "rev-vdW-DF2": [10.3, 12.0, 13.0], "optB88-vdW": [7.7, 10.0, 11.4], "HSE06-D3(BJ)": [4.5, 7.5, 9.4], "spread": [5.8, 4.5, 3.6]}}}, "fastest_reaction_by_r²SCAN+rVV10_at_400_C": {"equation": "O–H* + MoO₂Cl₂ → O–MoO₂Cl* + HCl", "doubts": ["Some of these results are doubtful; see the notes after them."], "sort": "exchange of its Cl with the face's O–H", "lengths_at_its_top_Å": {"O–H, parting": 2.22, "H–Cl, forming": 1.3, "Mo–O, forming": 1.89}, "barrier_eV": {"r²SCAN+rVV10": 0.88, "rev-vdW-DF2": 0.82, "optB88-vdW": 0.8, "HSE06-D3(BJ)": 0.85, "spread": "0.08 eV (9%)"}, "top_eV": {"r²SCAN+rVV10": -0.32, "rev-vdW-DF2": -0.01, "optB88-vdW": -0.29, "HSE06-D3(BJ)": -0.58, "spread": "0.57 eV (178%)"}, "reaction_energy_with_the_by_product_in_the_gas_eV": {"r²SCAN+rVV10": -0.33, "rev-vdW-DF2": -0.16, "optB88-vdW": -0.36, "HSE06-D3(BJ)": -0.64, "spread": "0.48 eV (145%)"}, "vibrations": "calculated and from the clean face and estimated", "log10_prefactor_per_second_at_400_C": 13.2, "notes_on_the_results": {"doubts": ["Its saddle wasn't followed down to the reactants and the products.", "In the learned potential its products didn't keep the equation's bonds while they lay together on the surface, so only their energy apart is given.", "Other bonds changed too, or an inhibitor was pushed up, and the energies include that."]}}, "log10_rate_of_the_fastest_reaction_per_site_per_second": {"r²SCAN+rVV10": [2.2, 1.5, 1.2], "rev-vdW-DF2": [-0.8, -0.8, -0.7], "optB88-vdW": [1.9, 1.3, 1.0], "HSE06-D3(BJ)": [4.0, 3.4, 2.7], "spread": [4.8, 4.2, 3.4]}, "other_reactions": [{"equation": "MoO₂Cl₂ → MoO₂Cl* + Cl*", "doubts": ["Some of these results are doubtful; see the notes after them."], "r²SCAN+rVV10": {"top_eV": 0.03}, "notes_on_the_results": {"doubts": ["At 400 °C its product mostly falls back.", "Other bonds changed too, or an inhibitor was pushed up, and the energies include that."]}}, {"equation": "O–[C₃H₉Si]* + MoO₂Cl₂ → O–MoOCl₂(O[C₃H₉Si])*, where the inhibitor's group is in square brackets", "doubts": ["Some of these results are doubtful; see the notes after them."], "r²SCAN+rVV10": {"top_eV": 0.26}, "notes_on_the_results": {"doubts": ["At 400 °C its product mostly falls back.", "Its saddle wasn't followed down to the reactants and the products."]}}]}}, "precursor_on_a_layer_with_one_molecule_missing": {"HfO₂": {"note": "These take the layer as given, though r²SCAN+rVV10 doesn't show it to stay at 400 or 550 °C.", "cell": "1.19 nm², with 129 atoms in the slab and its layer, 1×1 k-points and a cutoff of 540 eV", "doubts": ["Some of these results are doubtful; see the notes after them."], "not_searched": ["The clean face's reaction O–H* + MoO₂Cl₂ → O–MoOCl₂(OH)* wasn't searched here."], "whole_molecule": {"held_by": "bonding of its Mo to the face's O, bonding of its O to the face's Hf and hydrogen bonding of its Cl to the face's H", "shortest_distances_Å": {"its Mo to the face's O": 2.08, "its O to the face's Hf": 2.37}, "height_of_its_Mo_above_the_undisturbed_layer's_highest_heavy_atom_Å": -3.4, "bader_charge_of_the_bound_molecule_e": -0.22, "binding_energy_eV": {"r²SCAN+rVV10": -1.61, "rev-vdW-DF2": -1.21, "optB88-vdW": -1.47, "HSE06-D3(BJ)": -1.74, "spread": "0.53 eV (33%)"}, "vibrations": "estimated", "desorption": {"log10_prefactor_per_second_at_400_C": 18.7, "log10_rate_constant_per_second": {"r²SCAN+rVV10": [3.4, 6.8, 9.0], "rev-vdW-DF2": [7.2, 9.8, 11.4], "optB88-vdW": [4.7, 7.8, 9.8], "HSE06-D3(BJ)": [2.1, 5.8, 8.1], "spread": [5.1, 4.0, 3.3]}}}, "fastest_reaction_by_r²SCAN+rVV10_at_400_C": {"equation": "O–H* + MoO₂Cl₂ → O–MoO₂Cl* + HCl", "sort": "exchange of its Cl with the face's O–H", "lengths_at_its_top_Å": {"O–H, parting": 1.11, "H–Cl, forming": 1.7, "Mo–O, forming": 1.92}, "barrier_eV": {"r²SCAN+rVV10": 0.75, "rev-vdW-DF2": 0.68, "optB88-vdW": 0.69, "HSE06-D3(BJ)": 0.73, "spread": "0.07 eV (9%)"}, "top_eV": {"r²SCAN+rVV10": -0.85, "rev-vdW-DF2": -0.54, "optB88-vdW": -0.78, "HSE06-D3(BJ)": -1.02, "spread": "0.48 eV (56%)"}, "reaction_energy_with_the_by_product_in_the_gas_eV": {"r²SCAN+rVV10": -0.74, "rev-vdW-DF2": -0.57, "optB88-vdW": -0.72, "HSE06-D3(BJ)": -0.94, "spread": "0.37 eV (50%)"}, "desorption_barrier_of_the_by_product_eV": {"r²SCAN+rVV10": 0.41, "rev-vdW-DF2": 0.37, "optB88-vdW": 0.47, "HSE06-D3(BJ)": 0.44, "spread": "0.10 eV (24%)"}, "vibrations": "calculated and from the clean face and estimated", "log10_prefactor_per_second_at_400_C": 13.2}, "log10_rate_of_the_fastest_reaction_per_site_per_second": {"r²SCAN+rVV10": [4.2, 4.1, 3.6], "rev-vdW-DF2": [3.6, 2.5, 1.8], "optB88-vdW": [4.2, 3.9, 3.2], "HSE06-D3(BJ)": [4.2, 4.2, 4.0], "spread": [0.6, 1.7, 2.2]}, "other_reactions": [{"equation": "MoO₂Cl₂ → MoO₂Cl* + Cl*", "doubts": ["Some of these results are doubtful; see the notes after them."], "notes_on_the_results": {"doubts": ["Its top is a constrained structure, and no saddle.", "At 400 °C its product mostly falls back.", "No top was located before its product, and none is given. A constrained structure beyond that product stands in for one in its rates, which would be about the same without it.", "Other bonds changed too, or an inhibitor was pushed up, and the energies include that."]}}, {"equation": "O–[C₃H₉Si]* + MoO₂Cl₂ → O–MoOCl₂(O[C₃H₉Si])*, where the inhibitor's group is in square brackets", "r²SCAN+rVV10": {"top_eV": 0.53, "reaction_energy_eV": -1.46}}], "notes_on_the_results": {"doubts": ["D3's coefficients for Mo switch near these structures, by a step of about 0.12 eV for each such atom, so HSE06-D3(BJ)'s values are less sure."]}}}, "comparison": {"about": "These are calculated steps on ideal slabs, and no forecast of whether or where a film grows, even where the methods agree. A rule that we built on such steps called 22 of 50 published cases of selective deposition rightly (44%), where always saying “no selectivity” gets 25. What follows comes from the same states as the rates above. The precursor's uptake is how often an empty site gains it for at least a second. Where the bound molecule stays that long, every collision is assumed to count, less any that a calculated saddle before that state turns back. Otherwise it's the collisions times the chance of its likeliest reaction that leaves its central atom there. It has a range where a product can fall back or carry that atom off, or where the whole molecule, if it ignored its neighbours, would fill most sites but leaves within a second, as the further step that uses that state up takes a second or no time. Where r²SCAN+rVV10 has a by-product leave within that second, its calculated exit is the further step, and gives no range. By our own criterion the inhibitor stays where a lone molecule takes the layer's form within 100 s at 100 Pa, and then can't return to the gas within a second. A form that loses an H to a metal, or an acidic one to a bare metallic nitride's N or a metal's adsorbed O (whose hop to the metal is assumed), stays instead unless it's over 0.2 eV uphill in free energy, with that H adsorbed or gone as H₂ at 0.1 Pa, and always where we lack the H's energy. The layer is then taken to be complete, unless heat removes one of its molecules, or takes one over the top of a scission on a metal (other than a β hydrogen's), within a second, which may only thin it, and the precursor then has no rate. Nor has it where a form that wouldn't last crosses such a top, or loses one of two fragments other than H, sooner than it returns to the gas. Otherwise, where no form stays the surface is taken to be clean, though a few molecules may still break there, and where only another form does, whose layer wasn't calculated, the precursor has no rate. A layer is full by our own cut-off on what a further molecule gains, and a missing molecule's site is as it was before the inhibitor came. Further bonds, cross-links and reactions of a molecule's leftover ligands are left out, and only a few sorts of loss were searched. A form that has given off a by-product is assumed not to return, though on a hydroxylated oxide it might, by taking a neighbouring OH's proton.", "the_inhibitor's_fate": {"H-terminated Si": {"r²SCAN+rVV10": ["reacts too slowly to stay", "reacts too slowly to stay", "reacts too slowly to stay"], "rev-vdW-DF2": ["reacts too slowly to stay", "reacts too slowly to stay", "reacts too slowly to stay"], "optB88-vdW": ["reacts too slowly to stay", "reacts too slowly to stay", "reacts too slowly to stay"], "HSE06-D3(BJ)": ["reacts too slowly to stay", "reacts too slowly to stay", "reacts too slowly to stay"], "ωB97M-V": ["reacts too slowly to stay", "reacts too slowly to stay", "reacts too slowly to stay"]}, "HfO₂": {"r²SCAN+rVV10": ["stays", "thins or decomposes", "thins or decomposes"], "rev-vdW-DF2": ["stays", "thins or decomposes", "thins or decomposes"], "optB88-vdW": ["stays", "thins or decomposes", "thins or decomposes"], "HSE06-D3(BJ)": ["stays", "thins or decomposes", "thins or decomposes"], "ωB97M-V": ["stays", "thins or decomposes", "thins or decomposes"]}}, "log10_of_the_precursor's_uptake_on_H-terminated Si_over_that_on_HfO₂": {"without the inhibitor": {"r²SCAN+rVV10": ["-10.8 to -7.9", "-9.2 to -7.1", "-8.1 to -6.5"], "rev-vdW-DF2": ["-11.4 to -7.9", "-9.7 to -7.1", "-8.4 to -6.5"], "optB88-vdW": ["-10.2 to -7.0", "-8.7 to -6.4", "-7.7 to -6.0"], "HSE06-D3(BJ)": ["-8.7 to -6.0", "-7.6 to -5.7", "-6.8 to -5.4"], "spread": [2.7, 2.1, 1.6]}}, "at_400_C": {"the inhibitor": "By r²SCAN+rVV10, on H-terminated Si the inhibitor reacts too slowly to stay, and on HfO₂ it thins or decomposes. On HfO₂ heat removes a better-held molecule of the layer in about 10^-2 s (C₃H₉OSi* + H* → C₃H₁₀OSi, +2.3 eV). What that leaves can differ from the calculated gap.", "without the inhibitor": "By r²SCAN+rVV10, on H-terminated Si the precursor is taken up by reacting (Si–H* + MoO₂Cl₂ → Si–MoO₂Cl* + HCl, with one of its O inserted into a bond of the face), at about 10^-5 s⁻¹, or at about 10^-3 s⁻¹ if the product of another path (Si–H* + MoO₂Cl₂ → Si–(MoO₂Cl₂·H)*), which can fall back, is used up at once. On H-terminated Si that reaction may have an easier way than the one that is given, so the rate may be too low. On H-terminated Si every H is taken to stay, but some may leave as H₂ at this temperature, and the uptake at the freed atoms, which is left out, could be far faster and so overturn any lead of the other face's. On H-terminated Si a reaction whose path wasn't found could be faster. On HfO₂ the precursor is taken up by reacting (O–H* + MoO₂Cl₂ → O–MoO₂Cl* + HCl), at very roughly 10^4 s⁻¹. On HfO₂ the top is approximate, so the rate is rough. Its calculated uptake is at least tenfold faster on HfO₂ by all 4 methods."}}}